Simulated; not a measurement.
{"formula": "PdZrF6", "space_group": "R-3", "property": "band gap and magnetic moments under pressure", "method": {"name": "r²SCAN, from cells of slightly less and more volume with the shape and atoms relaxed, at 0 K", "program": "dft", "known_error": "In our tests of r²SCAN on nine mostly stiff crystals without moments, the gap's dE/d ln V was on average 1.0 eV from the measured one and its dE/dP 7 meV per GPa, though a soft crystal's error per GPa can be many times that, and those tests say nothing of a magnet's slopes."}, "notes": ["The remaining notes are on the crystal's structure and ground state.", "r²SCAN can choose the wrong magnetic order, or give one to a crystal that really has none."], "caution": "Some of these results are doubtful; see the notes after them.", "structure": {"cell": {"a": 5.379, "c": 14.744}, "sites": [["Pd", "3a", 0, 0, 0], ["Zr", "3b", 0, 0, 0.5], ["F", "18f", 0.0121, 0.3808, 0.2461]], "relaxed_in": "r²SCAN", "starting_structure": "a calculated one from the Materials Project"}, "values": {"gap_slope_with_pressure_meV_per_GPa": -33.5, "gap_slope_with_log_volume_eV": 0.28, "least_direct_gap_slope_with_log_volume_eV": 0.32, "log_moment_slope_with_log_volume": -0.02, "hydrostatic_bulk_modulus_GPa": 8.3}, "ground_state": {"method": "r²SCAN", "program": "dft", "energy_above_hull_meV_per_atom": 40, "band_gap_eV": 2.55, "magnetic_order": "antiferromagnetic"}, "notes_on_the_results": {"notes": ["With 2% less and more volume (steps of 0.02 in ln V), and the shape and atoms relaxed, in the same magnetic order, the pressure changes by +0.18 and −0.15 GPa, which is a bulk modulus of 8.3 GPa. Each 1% of volume changes a by 0.58% and c by −0.15%.", "The r²SCAN gap changes by −5 meV when squeezed and by +6 meV when stretched, so dE/d ln V is 0.28 eV and dE/dP is −33.5 meV per GPa.", "The least direct gap changes by −6 meV when squeezed and by +7 meV when stretched, so its dE/d ln V is 0.32 eV and its dE/dP is −38.8 meV per GPa.", "The integral of the spin density's size, which is 0.26 μB per atom, changes by +0.04% when squeezed and by −0.05% when stretched, so d ln m/d ln V is −0.02.", "A slope of under 1 eV in the volume is within the method's error, so even its sign is unsure.", "The remaining notes are on the crystal's structure and ground state.", "Without a U, the gap in r²SCAN of a compound with moments on an open d shell can be several times too narrow."]}, "run_times": {"this_property": ["r²SCAN relaxation in a fixed cell, 9 runs (16 atoms, 168 k-points, spin-polarised): from 20 s (2 steps) to 62 s (4 steps) on 16 vCPUs (AMD EPYC), summing to 6.7 min.", "r²SCAN single point with band energies, 3 runs (16 atoms, 168 k-points, bands at 65 k-points, spin-polarised): 18 to 27 s each on 16 vCPUs (AMD EPYC), summing to 70 s.", "Together these used 2.1 vCPU-hours."]}}